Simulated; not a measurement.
{"formula": "AgMg2InSe4", "space_group": "I-42m", "property": "point defect", "of": {"defect": "Sn on In's site"}, "method": {"name": "HSE06 supercell at one k-point, with the atoms held where r²SCAN+rVV10 left them after a search in PBEsol, and corrected for its size", "program": "VASP 6.6.1, with our DFT code for the band gap and the permittivities, and pydefect 0.10.1 for the correction", "known_error": "Twenty donors' levels were 0.13 eV from measured ones on average, but the eight deeper than 0.1 eV were 0.3 off and the worst 1.2."}, "notes": ["Charges from +1 to −1 were calculated, in a supercell of 48 atoms whose images lie 11.2 Å apart. There, at one mean-value k-point, away from Γ, VASP relaxed eight defect structures with PBEsol, and then, with r²SCAN+rVV10, the best at each charge that the defect held. A relaxation stops, often at its first step in the second functional, once it is predicted to gain under 4 meV more in the first or 8 meV in the second, and that gain is counted. One that runs out of steps may have up to 50 meV left. The size correction (after Kumagai and Oba) uses a static permittivity of 8.0 to 8.3 by axis.", "Only the nearest neighbours are listed, so longer bonds may be left out.", "The remaining notes are on the crystal's structure and ground state.", "r²SCAN+rVV10 puts Cu's and Ag's filled d levels too high, so such a compound's gap is typically 0.6 to 1.1 eV too narrow, and can close."], "caution": "Some of these results are doubtful; see the notes after them.", "values": {"host_band_gap_eV": 2.21, "stable_charges": null, "transition_levels": [{"charges": "+1/0", "above_valence_band_eV": null, "below_conduction_band_eV": null}, {"charges": "0/-1", "above_valence_band_eV": null, "below_conduction_band_eV": null}]}, "structure": {"cell": {"a": 6.051, "c": 11.708}, "sites": [["Ag", "2a", 0, 0, 0], ["Mg", "4d", 0, 0.5, 0.25], ["In", "2b", 0, 0, 0.5], ["Se", "8i", 0.2457, 0.2457, 0.371]], "relaxed_in": "r²SCAN+rVV10", "starting_structure": "a calculated one from the Alexandria database"}, "ground_state": {"method": "r²SCAN+rVV10", "program": "our DFT code", "energy_above_hull_meV_per_atom": 17, "magnetic_order": "none"}, "notes_on_the_results": {"notes": ["VASP then ran HSE06 on four of the defect's structures and on the perfect cell, with the atoms held. Those are the states that were stable in r²SCAN or might become so, and the hybrid hasn't tested any other charge. The valence-band top is the perfect cell's highest level, moved by r²SCAN's step from its k-point to the true top, and the gap of 2.2 eV is HSE06's by our DFT code.", "As the Fermi level rises through the gap, the defect's charge seems to go from +1 to 0, then −1. (+1/0) isn't settled: at a charge of 0, the study in r²SCAN, with self-interaction taken out, traps its electron, and the hybrid binds it less than that study does, and by under 0.6 eV if at all, on a structure from that study. Whatever that state's energy, the charges +1 and −1 cross 1.99 eV above the valence-band top and 0.23 eV below the conduction-band bottom, so the donor level is at least that deep. (0/−1) isn't settled: at a charge of 0, the study in r²SCAN, with self-interaction taken out, traps its electron, and the hybrid binds it less than that study does, and by under 0.6 eV if at all, on a structure from that study. The charge of −1 may not be stable at all, since the state at a charge of 0 may lie lower.", "Counting from the valence-band top, the study from r²SCAN+rVV10's energies, in the same gap, has (+1/0) at 1.46 eV. That study's energy at a charge of 0 isn't plain r²SCAN's, whose self-interaction tends to spread a carrier. The trapped electron's energy is taken from its orbital, as calculated in the same structure without that carrier. Not all of that study's levels are settled.", "At a charge of +1, it has 4 Se at 2.56 Å, where In had 4 Se at 2.59 Å. At a charge of −1, it has 4 Se at 2.82 to 2.88 Å, where In had 4 Se at 2.59 Å, and lies 0.6 Å off the site.", "With self-interaction taken out, the study in r²SCAN traps an electron 0.75 eV from the conduction-band bottom, at a charge of 0. Methods can differ by half an eV or more on such a carrier, even on one structure.", "These further numbers aren't settled. A state at a charge of 0 isn't counted, since a carrier is bound less than in r²SCAN with its self-interaction taken out. If it is counted, then by HSE06's own states, at +1, 0 and −1, (+1/0) lies 0.38 eV below the conduction-band bottom, and (0/−1) lies 0.07 eV below the conduction-band bottom.", "No starting structure put a second electron into the first one's distortion, so a state with two may lie lower than any here, which would deepen its level or add one."]}, "run_times": {"this_property": ["Our DFT code, r²SCAN single point, 2 runs (8 atoms): 8 s (75 k-points) and 13 s (200 k-points) on 4 vCPUs (AMD EPYC).", "Our DFT code, r²SCAN single point with band energies, 3 runs (8 atoms): from 8 s (75 k-points, bands at 3 k-points) to 15 s (75 k-points, bands at 49 k-points) on 4 vCPUs (AMD EPYC), summing to 34 s.", "Our DFT code, HSE06 single point (8 atoms, 75 k-points): 34 s on 16 vCPUs (AMD EPYC).", "Our DFT code, r²SCAN DFPT Γ-point phonons, permittivity and Born charges with their ground state (8 atoms, 75 k-points, further k-points of its own for the field's response): 42 s on 16 vCPUs (AMD EPYC).", "pydefect, finite-size charge corrections, 14 runs: 2 to 3 s each on 4 vCPUs (AMD EPYC), summing to 31 s.", "Its runs, timed or not, include those on the perfect crystal, and the semilocal search for the defect's structures."]}}